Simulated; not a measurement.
{"formula": "Bi2CuO4", "space_group": "P4/ncc", "property": "barrier to an ion's migration", "of": {"ion": "O", "charge": -2, "mechanism": "interstitial", "path": "the easiest"}, "method": {"name": "HSE06 in a supercell, on paths from nudged elastic bands in the learned potential PET-OMat", "program": "The DFT code, with UPET 0.3.1 and ASE 3.30 for the paths", "known_error": "In our tests on 21 barriers of charged defects in insulators, nearly all of them vacancies, HSE06 missed the measured one by 0.16 eV on average and was too low in 17, where r²SCAN missed by 0.13 eV; none of those tests was on a magnet."}, "notes": ["The barrier is the least energy, above the lowest form of one isolated interstitial, at which the hops that were found join into an endless path. The energy to make the interstitial, its binding to other defects, and zero-point motion are left out.", "The potential's own figures, the hops' lengths and the size corrections come from structures that the learned potential PET-OMat relaxed and DFT didn't. The potential was trained on PBE, and has no notion of charge.", "Each energy has its own size correction, for the strain between the defect and its periodic copies, which the potential finds in a cell of 224 atoms.", "HSE06 samples the supercell's whole zone with one special k-point.", "The search follows a limited number of forms and hops, and can miss a lower path.", "Fixed settings of the search for hops, unless a run says otherwise: BFGS relaxes the defect's forms to 0.015 eV/Å or for 150 steps, whichever comes first. Each hop is first relaxed halfway along, in up to 5 of the roomiest ways past the atoms in between. Only hops that may bear on a barrier, and a few more, get a band, by one of those ways. Another way gets one only if its middle lies below that band's top, so a lower way can be missed. A band starts with 5 to 9 images between its ends, and has springs of 1 eV/Å² and the improved tangent. FIRE moves it to 0.3 eV/Å or for 25 steps, and then, with its top image climbing and looser limits for the others, to 0.04 eV/Å or for 80 steps. A band that passes a resting place is split there. A top image that hasn't settled is then moved on its own, by BFGS. A hop is given up if its ends relax to other places, if over 0.12 eV/Å is left on its top image, or if an atom jumps over 2.2 Å between images. In a larger cell BFGS relaxes each form and saddle to 0.01 eV/Å or for 110 steps, with a saddle kept from moving along its unstable mode, or along its band if none is found. It counts as lost there if its fastest atom's distance to one of its 4 nearest neighbours changes by over 0.3 Å. Any band still running 120 minutes into the search is stopped, and so is any relaxation at 180 minutes.", "Fixed settings of the denser bands in PET-OMat: up to 12 hops that still have no saddle, and may decide the easiest path or the barrier that was asked for, get such bands from two starts, and keep the lower. Those have 7 to 35 images between their ends, whatever number the run has set, and springs of 5 eV/Å². FIRE moves them whole for up to 250 steps, and only then do their top images climb, by BFGS. They are given up 220 minutes into the search, and in this potential the search's other two limits on time are 180 minutes longer than usual.", "Fixed settings of DFT's correction of a hop: it takes up to 10 quasi-Newton steps, which start from the potential's force constants and move no atom over 0.2 Å. They end once the next is predicted to change the energy by under 0.02 eV, or 0.06 after the last that is allowed, and that change is added. A saddle whose first forces reach 0.15 eV/Å (rms) is also tested by a step off it, if any step is left. HSE06 takes its own such steps after the semilocal functional's, from that one's geometry and force constants wherever it has settled the cell.", "The values leave out spin–orbit coupling.", "The remaining notes are on the crystal's structure and ground state.", "r²SCAN can choose the wrong magnetic order, or give one to a crystal that really has none."], "caution": "Some of these results are doubtful; see the notes after them.", "structure": {"origin_choice": 2, "cell": {"a": 8.497, "c": 5.849}, "sites": [["Bi", "8f", 0.0815, 0.9185, 0.25], ["Cu", "4c", 0.25, 0.25, 0.0772], ["O", "16g", 0.0488, 0.1439, 0.0895]], "relaxed_in": "r²SCAN", "starting_structure": "a measured one from the Crystallography Open Database"}, "values": {"barrier_eV": 1.01, "path_crosses_the_crystal": "along c", "hops_calculated_in_DFT": [{"between": "two like interstitial sites", "length_Å": 2.92, "direction": "along c", "saddle_above_the_lowest_form_eV": 1.01}], "neighbours_of_the_moving_ion": {"at_the_limiting_saddle": "2 Bi at 2.09 Å and 5 O at 2.90 to 3.40 Å", "nearest_other_atom_there": "O at 3.40 Å", "nearest_Bi_there_had_they_not_moved": "2.03 Å"}, "size_correction_in_the_barrier_eV": 0.08, "by_the_learned_potential_alone": {"barrier_eV": 0.89, "energies_along_the_limiting_hop_without_size_correction_eV": [0.0, 0.27, 0.75, 0.8, 0.69, 0.22, 0.0], "limiting_hop_bows_by_Å": 0.0}}, "ground_state": {"method": "r²SCAN", "program": "dft", "energy_above_hull_meV_per_atom": 0, "magnetic_order": "antiferromagnetic"}, "notes_on_the_results": {"notes": ["The supercell has 56 atoms and repeats every 10.3 Å, with the crystal's lattice held. The interstitial is made by adding O²⁻, against a uniform background charge, so no polaron goes with it. The lattice is r²SCAN's, and HSE06's own could give another barrier. The potential has no notion of charge, so its own energies may be those of another charge.", "As the potential relaxes it, without DFT, the interstitial is at (0.25, 0.75, 0.00), with 4 Bi at 2.36 Å and 4 O at 2.79 Å.", "For comparison, r²SCAN by the DFT code puts the limiting saddle 1.00 eV above the same form of the interstitial, with the same correction for the cell's size, where HSE06 has 1.01.", "The supercell's net moment is 0.0 μB with the interstitial at rest, and 0.0 at the saddle. Each was started from one pattern of spins, and other states of the spins or orbitals, which weren't searched, could shift the barrier.", "On the interstitial as r²SCAN had relaxed it, HSE06 found forces of 0.27 eV/Å (rms), and took 3 steps, which moved atoms by up to 0.04 Å. On the saddle as r²SCAN had relaxed it, HSE06 found forces of 0.26 eV/Å (rms), and took 1 step, which moved atoms by up to 0.07 Å.", "Of 12 candidate hops, the potential has a finished band for 5. With no correction for the cell's size, it has the limiting hop's top at 0.80 eV. The lowest hop that this calculation left to the potential is one in which 2 atoms move together, by 3.79 and 2.74 Å, with its top at 2.05 eV. Those with no finished band include one in which 2 atoms move, by 4.45 and 3.60 Å, whose roughly relaxed middle lies at 2.05 eV.", "To the potential this lattice is squeezed, with a mean pressure of 1.3 GPa, which can shift its own values. PET-OMat takes no spins as input, and learned mostly from parallel ones.", "In the supercell the potential has 0.80 eV for the saddle that limits its own easiest path, and on the same structures, with no atom moved, a second potential, MACE-MPA-0, has 0.75 eV.", "The remaining notes are on the crystal's structure and ground state.", "Without a U, the gap in r²SCAN of a compound with moments on an open d shell can be several times too narrow."]}, "run_times": {"this_property": ["PBEsol+U single point, 2 runs (28 atoms, 8 k-points, spin-polarised): 13 to 16 s each on 4 vCPUs.", "PBEsol+U search for the lowest filling of the orbitals (28 atoms, 8 k-points, spin-polarised, light settings): 23 s on 4 vCPUs (AMD EPYC).", "HSE06 single point, 9 runs (spin-polarised): from 63 s (28 atoms, 4 k-points) to 2.4 min (57 atoms, 1 k-point, charged cell) on 16 vCPUs (Intel Xeon), summing to 16 min.", "r²SCAN single point, 11 runs (spin-polarised): from 34 s to 67 s (both of those: 57 atoms, 1 k-point, charged cell) on 4 vCPUs, summing to 9.8 min.", "The learned potential PET-OMat, relaxations and nudged elastic bands for an interstitial's hops, then single points of the smaller cell in MACE-MPA-0 (57 atoms, at least 5 paths, minima and saddles relaxed again with 225 atoms): 18 min on 16 vCPUs (Intel Xeon).", "The learned potential PET-OMat, finite-difference Hessian to precondition DFT's steps, 2 runs (57 atoms): 40 to 42 s each on 4 vCPUs (AMD EPYC).", "Together these used 10 vCPU-hours."]}}